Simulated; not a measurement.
{"material": "amorphous Si₈₀B₂₀ oxynitride with 50% N", "nominal_atomic_percent": {"B": 7.94, "N": 30.16, "O": 30.16, "Si": 31.75}, "how_its_cells_were_made": "The learned potential PET-MAD-S 1.6 cooled 6 melts of about 99 atoms (starting temperature 3900 to 4400 K) at 110 to 120 K/ps, with its pressure corrected to DFT's, to 45% of their starting temperature, and then to 300 K in a few ps. VASP, in r²SCAN+rVV10 without spin, then relaxed each glass's atoms and volume at 0 K. Springs kept the hot anions from pairing. So fast a quench leaves more disorder than a real glass has, and the composition may really crystallise or unmix.", "caution": "Some of these results are doubtful; see the notes after them.", "cells": 6, "density": {"method": "The volume that VASP's r²SCAN+rVV10 gave after the learned potential's quench.", "known_error": "It was 4% from the measured density (root mean square) in 45 oxide glasses and dense films.", "g_per_cm3": 2.55}, "thermal_conductivity": {"method": "Calculated by the harmonic theory of Allen and Feldman, in r²SCAN+rVV10 without spin, by our plane-wave PAW DFT code. That relaxed each cell's atoms again at its volume, to 0.003 eV/Å, and found its force constants by perturbation theory, at 500 eV and Γ. They were interpolated to 4×4×4 wavevectors, with the long-ranged forces of the Born charges. Those forces are left out in cell 2, where the filled and empty levels at that k-point, which may be a defect's, lie within 0.5 eV, and the levels there are smeared by 0.05 eV. A mode's diffusivity sums its couplings to the others by the heat flux, and we gave that sum's delta function a Gaussian's standard deviation of 1.7 to 1.9 meV, which is four spacings of the lower half of the modes. The modes have Bose–Einstein statistics, and the structure is frozen at every temperature. Anharmonicity, the long free paths of sound waves, any electrons' heat and a film's interfaces are left out.", "known_error": "It usually reads low, and it failed its check on films. For about 55 bulk oxide glasses at room temperature, it gave a median 0.8 of the measured value, and 0.65 to 1.1 for eight in ten. About a quarter of those were measured as diffusivities, which we multiplied by our own heat capacities. For 19 oxide and nitride films the median was 0.8 too, but that range was 0.5 to 1.6, and it predicted the changes between one laboratory's films no better than assuming none. In–Zn and In–Ga–Zn oxides read 0.45 to 0.75, and no oxide of Hf or Zr could be checked. Other temperatures are nearly unchecked, and the cold values can be much lower still, as Si₃N₄'s was at 100 K.", "numerical_tests": "In tests on three to fourteen oxide cells each, other k-points, a higher cutoff or HSE06 moved the value at 300 K by under 2%. Twice the atoms moved Al₂O₃'s by 2%, and SiO₂'s by −1 ± 8%. VASP's force constants, with our own sum, agreed within 3% in two cells.", "cautions": ["Some of these results are doubtful; see the notes after them."], "at_300_k_w_per_m_k": 1.02, "its_standard_error_over_the_cells": 0.04, "by_cell_at_300_k_w_per_m_k": {"1": 0.898, "2": 1.02, "3": 0.99, "4": 1.16, "5": 1.09, "6": 0.93}, "thermal_diffusivity_at_300_k_mm2_per_s": 0.543, "by_temperature_w_per_m_k": {"100 K": 0.41, "150 K": 0.63, "200 K": 0.797, "250 K": 0.921, "300 K": 1.02, "400 K": 1.14, "500 K": 1.22, "600 K": 1.28}, "notes_on_the_results": {"cautions": ["In cells 1, 2, 4 and 5, halving or doubling the Gaussian changes the value at 100 K by 10 to 11%."]}}, "minimum_thermal_conductivity": {"method": "Cahill and Pohl's formula, for comparison, with the speeds of sound from Voigt's averages of VASP's r²SCAN+rVV10 elastic constants. For those a learned potential proposed how the ions follow a strain.", "known_error": "For about 75 oxides and nitrides, the value at 300 K was a median 1.0 times the measured one, and 0.7 to 1.6 for eight in ten. Such cells' Young's moduli average about a fifth under the measured ones, so the speeds are probably a tenth low.", "longitudinal_and_transverse_speeds_km_per_s": [8.21, 4.65], "at_300_k_w_per_m_k": 1.4, "at_high_temperature_w_per_m_k": 1.8}, "thermodynamics": {"method": "Our harmonic sums over the same r²SCAN+rVV10 modes of our DFT code, at constant volume.", "known_error": "They weren't checked against measurements. They leave out anharmonicity, expansion, the glass transition and the configurational entropy.", "heat_capacity_j_per_g_k": {"100 K": 0.207, "150 K": 0.362, "200 K": 0.503, "250 K": 0.626, "300 K": 0.732, "400 K": 0.894, "500 K": 1.0, "600 K": 1.08}, "vibrational_entropy_at_300_k_j_per_k_and_mole_of_atoms": 11.2, "zero_point_energy_mev_per_atom": 113.0}, "vibrations": {"method": "Our sums over the same harmonic r²SCAN+rVV10 modes and Allen–Feldman diffusivities of our DFT code, with the cells pooled. A participation ratio is 1 where all atoms share a mode's energy equally.", "known_error": "They weren't checked against measurements. In four cells of various glasses, VASP's wavenumbers agreed within about 5 cm⁻¹ (root mean square). So small a cell describes the lowest band poorly, and overstates a localised mode's participation ratio.", "columns": ["per cent of the modes", "their mean diffusivity in mm²/s", "per cent of the conductivity at 300 K", "their mean participation ratio at Γ", "per cent of the infrared intensity at Γ, by the Born charges of cells 1, 3, 4, 5 and 6"], "by_wavenumber_per_cm": {"0 to 100": [2.3, 1.351, 10.0, 0.33, 0.0], "100 to 200": [9.1, 0.777, 22.6, 0.44, 0.2], "200 to 300": [11.2, 0.665, 22.1, 0.46, 0.9], "300 to 400": [12.6, 0.565, 18.8, 0.47, 3.3], "400 to 500": [11.4, 0.43, 11.4, 0.45, 5.7], "500 to 600": [7.3, 0.375, 5.3, 0.41, 4.5], "600 to 700": [7.6, 0.326, 3.9, 0.32, 5.0], "700 to 800": [7.9, 0.237, 2.4, 0.29, 9.2], "800 to 900": [6.9, 0.186, 1.3, 0.23, 15.4], "900 to 1000": [7.7, 0.189, 1.1, 0.19, 19.1], "1000 to 1100": [6.2, 0.194, 0.7, 0.16, 11.6], "1100 to 1200": [4.4, 0.192, 0.4, 0.13, 8.2], "1200 to 1300": [2.5, 0.164, 0.1, 0.07, 7.2], "1300 to 1400": [1.6, 0.12, 0.0, 0.06, 4.2], "1400 to 1500": [0.6, 0.066, 0.0, 0.04, 1.9], "1500 to 1600": [0.2, 0.043, 0.0, 0.03, 0.9], "1700 to 1800": [0.1, 0.013, 0.0, 0.02, 0.2], "1800 to 1900": [0.2, 0.026, 0.0, 0.02, 0.9], "1900 to 2000": [0.2, 0.036, 0.0, 0.02, 1.3], "2000 to 2100": [0.1, 0.026, 0.0, 0.02, 0.4]}}, "dielectric_response": {"method": "Perturbation theory in r²SCAN+rVV10 by our DFT code, on a shifted 2×2×2 mesh, with the ions' part from the harmonic modes at Γ. One soft mode can dominate that part in a cell, so these are medians over cells 1, 3, 4, 5 and 6.", "known_error": "These weren't themselves checked against measurements. In 356 oxide cells both constants were a median 2% above those of a method in VASP, whose static constant erred by about 25% against measured oxides. That one was 1.6 to 1.8 times too high for five of nine films with much La or Zr, and only 0.4 to 0.6 of the four highest measured constants, those of Nb₂O₅, SrTa₂O₆, LaLuO₃ and a bismuth borate.", "electronic_dielectric_constant": 3.02, "static_dielectric_constant": 5.69, "mean_born_charges_e": {"B": 1.99, "N": -2.13, "O": -1.81, "Si": 3.22}}, "notes_on_the_results": {"caution": ["In these cells, as last relaxed in r²SCAN+rVV10 by our DFT code, boron has only two neighbours within 2 Å at 9 of 47 sites. The learned potential's fast quench often leaves such atoms, which a real glass needn't have. In r²SCAN+rVV10, cells with them typically have a harmonic mode at 1,800 to 2,100 cm⁻¹, which cells without them lack."]}, "run_times": ["r²SCAN+rVV10 relaxation, perturbation theory with a field and Allen–Feldman sums in our DFT code, 5 runs (96 to 101 atoms): 236 to 408 s each on 16 vCPUs (AMD EPYC).", "r²SCAN+rVV10 relaxation, perturbation theory and Allen–Feldman sums in our DFT code (98 atoms): 384 s on 16 vCPUs (AMD EPYC)."]}